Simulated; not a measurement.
{"formula": "ZnInPS", "space_group": "R3m", "property": "point defect", "of": {"defect": "S vacancy"}, "method": {"name": "r²SCAN supercell at one k-point, searched from several starting structures in PBEsol, corrected for its size, and set against HSE06's band edges", "program": "VASP 6.6.1, with our DFT code for the band edges and the permittivity, and pydefect 0.10.1 for the correction", "known_error": "Seven anion vacancies' levels were 0.6 eV from measured ones on average; formation energies were 0.5 eV off for Schottky and Frenkel pairs, nearly all in halides, and a like calculation of neutral oxygen vacancies was 0.8 eV off."}, "notes": ["Charges from +2 to −2 were calculated, in a supercell of 48 atoms whose images lie 10.6 Å apart. There, at one mean-value k-point, away from Γ, VASP relaxed 13 defect structures with PBEsol, and then, with r²SCAN, the best at each charge that the defect held. A relaxation stops, often at its first step in the second functional, once it is predicted to gain under 4 meV more in the first or 8 meV in the second, and that gain is counted. One that runs out of steps may have up to 50 meV left. The size correction (after Kumagai and Oba) uses a static permittivity of 10.3 to 11.5 by axis.", "Only the nearest neighbours are listed, so longer bonds may be left out.", "The remaining notes are on the crystal's structure and ground state.", "The gap in r²SCAN is typically 20 to 30% too narrow, by our tests."], "caution": "Some of these results are doubtful; see the notes after them.", "structure": {"cell": {"a": 4.033, "c": 19.538}, "sites": [["Zn", "3a", 0, 0, 0], ["In", "3a", 0, 0, 0.4977], ["P", "3a", 0, 0, 0.1196], ["S", "3a", 0, 0, 0.6279]], "relaxed_in": "r²SCAN", "starting_structure": "a calculated one from the Alexandria database"}, "values": {"host_band_gap_eV": 1.69, "stable_charges": [2, 0], "further_charges_may_be_stable": true, "transition_levels": [{"charges": "+2/0", "above_valence_band_eV": 0.61, "below_conduction_band_eV": 1.08}], "formation_energy_with_fermi_level_at_valence_band_top_eV": {"+2": 0.04, "+1": 0.79, "0": 1.26, "-1": 3.02, "-2": 4.88}, "formation_energy_with_fermi_level_in_mid_gap_eV": 1.26, "growth_for_these_energies": {"favours_the_defect": "most", "chemical_potentials_from_elements_at_0_K_eV": {"S": -1.96}, "in_equilibrium_with": ["the phases into which the crystal would decompose, in its place", "elemental Zn", "solid ZnS from the Materials Project"]}, "opposite_growth": {"chemical_potentials_from_elements_at_0_K_eV": {"S": -0.77}, "in_equilibrium_with": ["the phases into which the crystal would decompose, in its place", "elemental P", "solid InP from the Materials Project", "solid In₂S₃ from the Materials Project"], "adds_to_formation_energy_eV": 1.19}, "capture_of_a_carrier": {"charge_before": 2, "captures": "electron", "zero_phonon_line_eV": 0.95, "relaxation_energy_eV": 0.82, "mean_phonon_energy_meV": 12, "huang_rhys_factor": 67.9, "classical_barrier_to_nonradiative_capture_eV": 0.0, "emission_peak_if_radiative_eV": null, "emission_width_at_300_K_eV": null}}, "ground_state": {"method": "r²SCAN", "program": "our DFT code", "energy_above_hull_meV_per_atom": 67, "magnetic_order": "none"}, "notes_on_the_results": {"notes": ["Aligned by the mean electrostatic potential, HSE06's valence-band top lies 0.27 eV below r²SCAN's, and its conduction-band bottom 0.19 eV above r²SCAN's, whose gap is 1.23 eV with the supercell's settings. Unless it is said below, a deep level stays put while those edges move, so its depth changes by that edge's shift.", "The level (+2/0) takes more than one electron at once (negative U), and there the charge +1 lies 0.13 eV higher. No negative state was found to be stable in the gap (though the crossing (0/−1) lies only 0.07 eV inside the conduction band).", "At a charge of +2, its 3 nearest Zn (at first 2.45 Å away) move about 0.65 Å outwards, and its nearest In (at first 2.54 Å away) moves about 0.45 Å outwards. At a charge of 0, its 3 nearest Zn (at first 2.45 Å away) move by up to 0.6 Å outwards and 0.2 Å inwards, and its nearest In (at first 2.54 Å away) moves about 0.8 Å inwards.", "At a charge of −2 it or the atoms near it can rearrange, but the best such structure that was found misses being stable by 0.22 eV where it comes nearest: one In atom nearby moves 1.3 Å towards the site, and then has 3 P at 2.68 to 2.94 Å and 2 Zn at 2.71 Å.", "These energies put the crystal 67 meV per atom above its competing phases of other formulas, so it is taken as level with them, which narrows the chemical potentials' range or fixes them.", "At a charge of +2 the defect can capture an electron from the conduction-band bottom, which frees 0.95 eV. The atoms then move, by 8.9 amu^½ Å in mass-weighted distance, and give 0.82 eV to phonons, so the emission peaks at 0.12 eV. Of that relaxation, 0.08 eV is the correction for the cell's size, mostly for the ions' polarisation beyond it. The motion and its forces are only those within the cell. By the forces that set off that motion, the phonons' mean energy is 12 meV, and so the Huang–Rhys factor is 68. That makes the band 0.24 eV wide at half its height in the cold, and 0.49 eV at 300 K. The two states' parabolas cross 0.00 eV up, which is the classical barrier to capture without light. Any error in HSE06's gap passes into these energies. This capture is at the level (+2/+1), 0.75 eV above the valence-band top and 0.95 eV below the conduction-band bottom. That isn't among the levels above, since the state at a charge of +1 misses being stable by 0.13 eV where it comes nearest. In that state, with one unpaired electron and 48% of the atoms' spin on one In, its 3 nearest Zn (at first 2.45 Å away) move about 0.55 Å outwards, and its nearest In (at first 2.54 Å away) moves about 0.35 Å inwards. Stiff modes rule the phonons' mean energy, so the Huang–Rhys factor is a lower bound. By these energies so much of what the capture frees goes to phonons that it would hardly give light, so its peak and width are only for information. In our tests in GaN, this method's emission peaks were 0.15 to 0.9 eV too low.", "With the Fermi level at the conduction-band bottom, P on S's site and a distant vacancy of P together cost 0.8 eV less, so there this vacancy may turn into such a pair.", "No growth is in equilibrium with so unstable a crystal. Its own atoms' chemical potentials are on average 0.07 eV higher than those that are used, and one element's may be many times that, which would shift the formation energies, but not the levels."]}, "run_times": {"this_property": ["Our DFT code, r²SCAN single point (4 atoms, 108 k-points): 3 s on 4 vCPUs (AMD EPYC).", "Our DFT code, HSE06 single point (4 atoms, 196 k-points): 11 s on 16 vCPUs (AMD EPYC).", "Our DFT code, r²SCAN single point with band energies (4 atoms, 196 k-points, bands at 4 k-points): 3 s on 4 vCPUs (AMD EPYC).", "Our DFT code, r²SCAN DFPT Γ-point phonons, permittivity and Born charges with their ground state (4 atoms, 256 k-points, 864-point k-mesh for the density and further k-points of its own for the field's response): 21 s on 16 vCPUs (AMD EPYC).", "pydefect, finite-size charge corrections, 16 runs: 2 to 4 s each on 4 vCPUs (AMD EPYC), summing to 47 s.", "Its runs, timed or not, include those on the perfect crystal, and any on an element, but not those behind its hull of competing phases."]}}